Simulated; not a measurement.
{"material": "amorphous Co₈₂B₁₃Fe₅", "nominal_atomic_percent": {"B": 13.0, "Co": 82.0, "Fe": 5.0}, "how_its_cells_were_made": "The learned potential PET-OMat-S 1.0 cooled 4 melts of about 100 atoms (starting temperature 2600 to 2700 K) at 70 to 74 K/ps, with its pressure corrected to DFT's, to 45% of their starting temperature, and then to 300 K in a few ps. VASP, in r²SCAN at one k-point, with collinear spin from a ferromagnetic start, then relaxed each glass's atoms and volume at 0 K. So fast a quench leaves more disorder than a real glass has, and the composition may really crystallise or unmix.", "cell": "Number 1 of 4. One cell's values scatter about the glass's.", "atoms_in_the_cell": {"B": 13, "Co": 81, "Fe": 5}, "structure": {"method": "A learned potential's quench, relaxed in r²SCAN by VASP.", "cubic_cell_side_angstrom": 10.037, "positions_angstrom": {"B": [[9.87, 5.64, 0.39], [1.31, 8.23, 6.06], [4.38, 9.94, 5.77], [8.61, 1.24, 9.81], [4.82, 9.55, 9.96], [2.8, 6.35, 2.99], [2.93, 0.93, 6.2], [0.78, 2.03, 0.9], [8.83, 5.35, 7.2], [8.37, 9.11, 1.77], [2.22, 9.78, 3.25], [5.77, 0.65, 2.8], [7.56, 3.1, 5.17]], "Co": [[2.77, 5.92, 0.79], [0.91, 7.58, 0.29], [9.33, 0.8, 1.57], [8.49, 4.91, 2.55], [3.42, 8.51, 4.45], [9.58, 9.01, 4.58], [6.21, 0.08, 6.51], [2.86, 9.23, 9.62], [4.88, 3.25, 8.38], [9.19, 6.7, 3.88], [1.6, 0.15, 1.37], [6.14, 1.77, 4.53], [4.92, 2.38, 2.44], [0.78, 6.05, 2.21], [2.05, 2.62, 4.9], [2.43, 2.56, 7.46], [1.64, 9.95, 5.19], [7.77, 0.19, 3.36], [9.36, 4.39, 8.87], [8.33, 1.09, 5.43], [6.33, 3.71, 1.19], [8.72, 7.15, 1.21], [5.13, 5.37, 9.84], [5.9, 4.26, 5.93], [8.44, 0.9, 7.86], [9.69, 3.14, 4.79], [6.7, 7.18, 9.45], [8.36, 9.11, 9.82], [1.72, 0.36, 7.76], [1.25, 4.03, 0.48], [0.42, 3.39, 2.66], [8.34, 5.03, 5.22], [2.53, 4.32, 2.81], [3.7, 3.66, 0.7], [3.39, 4.33, 6.35], [3.21, 6.99, 8.76], [2.53, 2.03, 2.3], [0.37, 10.02, 9.5], [6.45, 4.13, 3.59], [6.51, 6.29, 1.77], [0.84, 4.25, 6.81], [0.37, 1.64, 6.4], [7.76, 5.17, 0.2], [0.38, 1.08, 3.61], [8.94, 6.89, 8.68], [1.12, 8.09, 8.1], [4.18, 0.71, 8.08], [6.89, 4.74, 8.13], [4.84, 5.89, 7.45], [2.4, 1.81, 9.67], [6.61, 2.25, 7.05], [4.81, 7.46, 2.92], [3.14, 8.77, 6.92], [2.52, 8.06, 2.0], [6.44, 6.33, 4.42], [9.68, 9.32, 6.87], [5.11, 8.47, 8.27], [4.09, 9.86, 1.93], [8.65, 3.24, 6.96], [5.66, 9.31, 4.2], [7.36, 2.73, 9.22], [2.94, 4.54, 8.69], [8.13, 2.51, 3.14], [0.18, 8.64, 2.41], [4.17, 3.53, 4.28], [4.47, 2.15, 6.17], [7.59, 8.48, 5.42], [6.45, 0.42, 9.06], [9.84, 6.82, 6.23], [1.09, 5.83, 8.64], [0.23, 2.31, 8.74], [7.45, 7.94, 3.12], [4.63, 5.14, 2.35], [7.14, 6.55, 6.73], [8.98, 3.12, 0.86], [5.16, 7.72, 5.96], [7.48, 8.62, 7.74], [3.73, 0.94, 4.12], [4.55, 7.6, 0.56], [1.41, 7.44, 4.2], [2.33, 6.43, 6.51]], "Fe": [[3.98, 5.95, 4.73], [6.32, 9.02, 1.32], [1.13, 5.11, 4.6], [7.04, 1.4, 1.24], [4.71, 1.59, 0.22]]}}, "density": {"method": "The volume that VASP's r²SCAN gave after the learned potential's quench.", "known_error": "Against 31 measured amorphous metals it was 3% high on average, and its root-mean-square error in a change was 9%.", "g_per_cm3": 8.53}}